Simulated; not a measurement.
{"formula": "Sr2Cu(SeO3)2Cl2", "space_group": "P2_1/c", "property": "orbital make-up of the electronic states", "method": {"name": "r²SCAN+U (U = 3 eV on Cu), with Löwdin's projections of the states", "program": "our DFT code", "known_error": "In our tests on eleven compounds of Cr to Ni, VASP's U, which acts on other orbitals than our DFT code's, gave the d states 1 to 9 points more of the valence edge, in one made the lowest empty state another band's, and moved the d states' centre up by up to 0.4 eV and the anion's p down by up to 0.6 in the five where those were compared, while another choice of orbitals often changes a share by 10 to 60% of itself."}, "notes": ["Our DFT code projects the states on free atoms' orbitals, made orthogonal by Löwdin's method, and our own script averages over energy, so counts and shares are approximate.", "A shell's centre is the mean energy of the middle 80% of its filled states, over all its element's atoms, and its marks are the means around their 10% and 90% points. Its count includes its share of the bonds, so a formally empty shell has one too.", "What a shell has below the lowest energy that is counted, as in the 2s bands of N, O and F, is left out, so its count can be short.", "Energies are from the valence-band top, and states are counted down to −12 eV. A shell may have gaps between its marks, so its centre is a mean and needn't be a level. Weight in a distant band can pull a mark far out, and the centre too.", "The U lowers the filled states of the shell that it acts on and raises the empty ones, so these figures depend on its size.", "The shares of the highest filled and the lowest empty state are means over any states that are degenerate with them. Those within 0.3 eV can differ, since a flatter band nearby can outweigh that state.", "The rest of the states lies in shells that aren't named, such as most elements' outer s, or in no orbital, as between the atoms. Most metals' empty p shells aren't projected on, so their neighbours' counts and shares take in part of that weight.", "The empty d shell of Sr is projected on for the shares, and not for the counts.", "The d shell of Sr is wide enough to take in part of the neighbours' states, so its weight in the filled states can be too high.", "These states are calculated without spin–orbit coupling, which would split Se 4p.", "The remaining notes are on the crystal's structure and ground state.", "In our tests on ten oxides and oxychlorides of divalent Cu, the gap in r²SCAN with a U missed measured ones by 0.4 eV on average, and was from 1.0 too narrow to 0.4 too wide.", "r²SCAN+U can choose the wrong magnetic order, or give one to a crystal that really has none."], "caution": "The crystal's structure or ground state is in some doubt; see the notes after the results.", "values": {"filled_shells": {"Cu 3d": {"electrons_per_atom": 9.2, "centre_eV": -3.42, "lower_mark_eV": -5.4, "upper_mark_eV": -1.5}, "Se 4p": {"electrons_per_atom": 2.1, "centre_eV": -5.06, "lower_mark_eV": -6.7, "upper_mark_eV": -1.5}, "Cl 3p": {"electrons_per_atom": 5.8, "centre_eV": -1.21, "lower_mark_eV": -2.7, "upper_mark_eV": -0.2}, "O 2p": {"electrons_per_atom": 5.0, "centre_eV": -2.94, "lower_mark_eV": -6.2, "upper_mark_eV": -0.8}}, "shares_within_0.3_eV_of_the_valence_band_top_percent": {"Cl 3p": 60, "O 2p": 28, "Cu 3d": 5, "Se 4p": 2, "Sr 4d": 2, "the rest": 3}, "shares_within_0.3_eV_of_the_conduction_band_bottom_percent": {"Cu 3d": 68, "O 2p": 25, "Se 4p": 1, "Sr 4d": 1, "the rest": 5}, "shares_of_the_highest_filled_state_percent": {"Cl 3p": 64, "O 2p": 28, "Se 4p": 3, "Sr 4d": 1, "Cu 3d": 1, "the rest": 3}, "shares_of_the_lowest_empty_state_percent": {"Cu 3d": 69, "O 2p": 24, "Se 4p": 1, "Sr 4d": 1, "the rest": 5}}, "structure": {"cell": {"a": 5.247, "b": 6.546, "c": 13.271, "beta": 111.74}, "sites": [["Sr", "4e", 0.2866, 0.2196, 0.7688], ["Cu", "2a", 0, 0, 0], ["Se", "4e", 0.4223, 0.7497, 0.928], ["Cl", "4e", 0.0794, 0.6459, 0.115], ["O", "4e", 0.1228, 0.6098, 0.3853], ["O", "4e", 0.368, 0.5938, 0.8228], ["O", "4e", 0.378, 0.0673, 0.1028]], "relaxed_in": "r²SCAN+U (U = 3 eV on Cu)", "starting_structure": "a calculated one from the Materials Project"}, "ground_state": {"method": "r²SCAN+U", "program": "our DFT code", "energy_above_hull_meV_per_atom": 2, "magnetic_order": "antiferromagnetic"}, "notes_on_the_results": {"notes": ["The remaining notes are on the crystal's structure and ground state.", "The electrons with a U may settle in several states, and this is the lowest that a search found in this cell."]}, "run_times": {"this_property": ["Our DFT code, r²SCAN+U single point with density of states, 2 runs (52 atoms, 3×3×3 k-mesh, 245-point k-mesh for the density of states, spin-polarised): 7.2 to 7.6 min each on 16 vCPUs (AMD EPYC).", "Of these, the runs added for the analysis of the shells (methods run: r²SCAN+U) used 2.0 vCPU-hours.", "Of these, the runs added for the analysis of the band edges (methods run: r²SCAN+U) used 1.9 vCPU-hours.", "A calculation may also rest on runs that weren't added for it."]}}